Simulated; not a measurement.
{"formula": "K2AgSbS4", "space_group": "Pnn2", "property": "point defect", "of": {"defect": "interstitial H"}, "method": {"name": "r²SCAN+rVV10 supercell at one k-point, searched from several starting structures in PBEsol, corrected for its size, and set against HSE06's band edges", "program": "VASP 6.6.1, with our DFT code for the band edges and the permittivity, and pydefect 0.10.1 for the correction"}, "notes": ["Charges from +1 to −1 were calculated, in a supercell of 64 atoms whose images lie 12.9 Å apart. There, at one mean-value k-point, away from Γ, VASP relaxed twelve defect structures with PBEsol, and then, with r²SCAN+rVV10, the best at each charge that the defect held. A relaxation stops, often at its first step in the second functional, once it is predicted to gain under 4 meV more in the first or 8 meV in the second, and that gain is counted. One that runs out of steps may have up to 50 meV left. The size correction (after Kumagai and Oba) uses a static permittivity of 8.4 to 8.9 by axis.", "H₂ is taken as no richer than at 1000 K and 1 bar, and all else is at 0 K. Steam and hydrogen's other gaseous compounds are counted only as solids at 0 K, so in a crystal that hydrogen reduces easily the true formation energy is higher.", "Only its likeliest places were calculated, so a lower one may have been missed. Only the nearest neighbours are listed, so longer bonds may be left out.", "The remaining notes are on the crystal's structure and ground state.", "r²SCAN+rVV10 puts Cu's and Ag's filled d levels too high, so such a compound's gap is typically 0.6 to 1.1 eV too narrow, and can close."], "caution": "Some of these results are doubtful; see the notes after them.", "structure": {"cell": {"a": 10.212, "b": 10.494, "c": 7.852}, "sites": [["K", "2a", 0, 0, 0], ["K", "2b", 0, 0.5, 0.3376], ["K", "4c", 0.2548, 0.2291, 0.4994], ["Ag", "2a", 0, 0, 0.5125], ["Ag", "2b", 0, 0.5, 0.7968], ["Sb", "4c", 0.2281, 0.7742, 0.5001], ["S", "4c", 0.0449, 0.7974, 0.3196], ["S", "4c", 0.075, 0.2783, 0.8438], ["S", "4c", 0.2145, 0.9486, 0.6881], ["S", "4c", 0.2182, 0.577, 0.64]], "relaxed_in": "r²SCAN+rVV10", "starting_structure": "a measured one from the Crystallography Open Database"}, "values": {"host_band_gap_eV": 2.2, "stable_charges": [1, -1], "further_charges_may_be_stable": true, "transition_levels": [{"charges": "+1/-1", "above_valence_band_eV": 0.9, "below_conduction_band_eV": 1.3}], "formation_energy_with_fermi_level_at_valence_band_top_eV": {"+1": 0.54, "-1": 2.34}, "formation_energy_with_fermi_level_in_mid_gap_eV": 1.24, "growth_for_these_energies": {"favours_the_defect": "most", "chemical_potentials_from_elements_at_0_K_eV": {"H": -0.71}, "in_equilibrium_with": ["H₂ gas at 1000 K and 1 bar"]}}, "ground_state": {"method": "r²SCAN+rVV10", "program": "our DFT code", "energy_above_hull_meV_per_atom": 2, "magnetic_order": "none"}, "notes_on_the_results": {"notes": ["Aligned by the mean electrostatic potential, HSE06's valence-band top lies 0.42 eV below r²SCAN+rVV10's, and its conduction-band bottom 0.27 eV above r²SCAN+rVV10's, whose gap is 1.51 eV with the supercell's settings. These values leave out spin–orbit coupling, which hardly changes the ground state's gap. Unless it is said below, a deep level stays put while those edges move, so its depth changes by that edge's shift.", "The level (+1/−1) takes more than one electron at once, but there the charge 0 lies 0.09 eV higher with its hole self-trapped (and its self-interaction taken out), so near that a negative U isn't shown.", "At a charge of +1, it has 1 S at 1.39 Å. At a charge of −1, it has 1 S at 1.38 Å.", "The following capture's numbers are only for information, and aren't settled, since one of its two states is never stable. At a charge of 0 the defect can capture an electron from the conduction-band bottom, which frees 1.39 eV. The atoms then move, by 5.2 amu^½ Å in mass-weighted distance, and give 0.68 eV to phonons, so the emission peaks at 0.71 eV. Of that relaxation, 0.16 eV is the correction for the cell's size, mostly for the ions' polarisation beyond it. The motion and its forces are only those within the cell. By the forces that set off that motion, the phonons' mean energy is 39 meV, and so the Huang–Rhys factor is 18. That makes the band 0.38 eV wide at half its height in the cold, and 0.48 eV at 300 K. The two states' parabolas cross 0.19 eV up, which is the classical barrier to capture without light. Any error in HSE06's gap passes into these energies. This capture is at the level (0/−1), 0.81 eV above the valence-band top and 1.39 eV below the conduction-band bottom. That isn't among the levels above, since the state at a charge of 0 misses being stable by 0.09 eV where it comes nearest. In that state the hole traps itself. 30% of its orbital is on one Sb, with 51% in all on four S nearby. The Sb's 3 bonds to S, of 2.43 to 2.47 Å, shorten by 0.07 Å. The Sb moves 0.24 Å relative to those neighbours.", "H is bonded at −1 as it is at +1, so it isn't a hydride there, and the two electrons are on the host.", "With the Fermi level at the valence-band top, the formation energy is 1.53 eV at a charge of 0. By these runs that charge is never stable."], "on_the_method": {"known_error": "This sort of defect wasn't checked systematically, but donors' levels deeper than 0.1 eV were 0.4 eV from measured ones on average, and anion vacancies' 0.6 eV; formation energies were 0.5 eV off for Schottky and Frenkel pairs, nearly all in halides, and a like calculation of neutral oxygen vacancies was 0.8 eV off."}}, "run_times": {"this_property": ["Our DFT code, r²SCAN single point (32 atoms, 3×3×3 k-mesh): 34 s on 4 vCPUs (AMD EPYC).", "Our DFT code, r²SCAN single point (32 atoms, 54 k-points): 22 s on 16 vCPUs (AMD EPYC).", "Our DFT code, r²SCAN single point with band energies, 3 runs (32 atoms): from 17 s (36 k-points, bands at 4 k-points) to 43 s (3×3×3 k-mesh, bands at 47 k-points) on 16 vCPUs, summing to 85 s.", "Our DFT code, HSE06 single point with band energies (32 atoms, 12 k-points, bands at 2 k-points): 3.9 min on 32 vCPUs (Intel Xeon).", "Our DFT code, r²SCAN DFPT Γ-point phonons, permittivity and Born charges with their ground state (32 atoms, 24 k-points, further k-points of its own for the field's response): 3.7 min on 16 vCPUs (AMD EPYC).", "pydefect, finite-size charge corrections, 15 runs: 2 to 4 s each on 4 vCPUs, summing to 34 s.", "Its runs, timed or not, include those on the perfect crystal, and any on an element, but not those behind its hull of competing phases."]}}